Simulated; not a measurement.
{"formula": "NbPdP", "space_group": "Pnma", "property": "optical response and colour of a metal", "method": {"name": "r²SCAN", "program": "dft", "known_error": "In our tests on 21 metals, its reflectance near 633 nm missed the measured one by 4 percentage points in the median, but by 19 to 28 in copper, TiN and AuAl₂, and in an earlier test by 38 in VN."}, "notes": ["The spectrum is that of independent particles, without local fields or spin–orbit coupling. The free electrons' damping isn't calculated, but taken as 0.1 eV. The transitions between bands are smeared by 0.1 eV, and their lifetimes, which would smooth peaks and dips, are left out.", "A reflectance is a flat surface's at normal incidence, and the colour is that of its mirror reflection in daylight. They and ε are means over polarisations. The film is free-standing and has that mean ε, and the sunlight is AM1.5G. The sphere is far smaller than the wavelength, and a value for a range is a mean over photon energy. The dip is the lowest clear local minimum from 390 to 750 nm, and its place is only rough.", "The lowest plasmon is taken as the first energy at which ε₁ rises through zero with an ε₂ under 2, or under 5 if that zero is sharp. The strongest peak of energy loss can lie far higher. Over 8 eV ε₁ often grazes zero, so the plasmon can be many eV wide, and another zero could have counted. Its energy hasn't been tested against measurement."], "structure": {"cell": {"a": 6.397, "b": 3.713, "c": 7.472}, "sites": [["Nb", "4c", 0.0271, 0.25, 0.1522], ["Pd", "4c", 0.1431, 0.25, 0.5697], ["P", "4c", 0.2658, 0.25, 0.8691]], "relaxed_in": "r²SCAN", "starting_structure": "a calculated one from the Alexandria database"}, "values": {"unscreened_plasma_energy_of_free_electrons_eV": 2.66, "least_unscreened_plasma_energy_over_polarisations_eV": 2.48, "polarisation_of_plasmon_and_onset": "along c", "lowest_plasmon_eV": 21.28, "interband_onset_eV": null, "reflectance_percent": {"450 nm": 45, "550 nm": 49, "633 nm": 50, "650 nm": 50}, "permittivity_at_633_nm": {"ε1": 4.9, "ε2": 20}, "dip_in_reflectance": {"wavelength_nm": 460, "reflectance_percent": 44}, "interband_ε2": {"0.5 eV": 74, "0.75 eV": 48, "1 eV": 35, "1.25 eV": 28, "1.5 eV": 24, "2 eV": 20, "3 eV": 15, "5 eV": 9.6}, "colour_CIELAB": {"L*": 75, "a*": 0, "b*": 4, "C*": 4}, "sunlight_absorbed_by_an_opaque_piece_percent": 46, "daylight_through_a_10_nm_film_percent": 25, "width_of_hyperbolic_range_eV": 0.0, "absorption_of_a_small_sphere_in_water_um2_per_um3": {"400 to 700 nm": 13, "700 to 1350 nm": 5.2}, "mean_interband_ε2_from_800_to_2500_nm": 39}, "ground_state": {"method": "r²SCAN", "program": "dft", "energy_above_hull_meV_per_atom": 95, "magnetic_order": "none"}, "notes_on_the_results": {"notes": ["The free electrons' plasma energy is 2.66 eV (2.6 along a, 2.5 along b and 2.9 along c). The plasmon is given for light polarised along c, where the crystal conducts best. That polarisation's ε₁ first rises through zero at 0.36 eV, but with an ε₂ of 119 that is too damped to count as a plasmon. The lowest zero that is sharp, or has little loss, is the plasmon at 21.28 eV.", "For light polarised along c, the ε₂ of the transitions between bands is already over 1 at 0.3 eV, the lowest energy that is looked at, so no onset is given. A clear window, in which it stays under 1 just above the plasmon, is looked for only where the plasmon lies under 5 eV.", "At 633 nm, depending on the polarisation, it reflects 54% along a, 50% along b and 46% along c, a contrast of 7 points by the unrounded values.", "The absorption of a small sphere of it in water has no strong, clear peak between 0.5 and 5 eV, but rises to 48 μm² per μm³ by 5 eV. The sphere's plasmon needs ε₁ near −3.5 and a small ε₂.", "From 6.25 eV to 8 eV, the highest that is looked at, ε₁ is negative for one polarisation and positive for another, and that is the widest of several such stretches. But to count as hyperbolic it has to be larger in size than ε₂ in both, and no such range is 0.05 eV wide. Within that stretch it comes nearest at 7.00 eV, where ε is 2.0 + 7.1i along a, 0.41 + 8.7i along b and −1.7 + 7.0i along c."]}, "run_times": {"this_property": ["r²SCAN single point with independent-particle optics (12 atoms, 320 k-points, 160-point k-mesh for the optics, 169 bands, k·p interpolation between the k-points): 3.4 min on 4 vCPUs (Intel Xeon)."]}}